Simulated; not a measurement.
{"formula": "C12H8N2O6U", "space_group": "Cc", "property": "effective masses", "method": {"name": "r²SCAN+rVV10 without spin–orbit coupling or phonons, as the bare bands' conductivity masses, averaged over each edge's carriers at 300 K", "program": "The DFT code and BoltzTraP2 26.3.1"}, "notes": ["A carrier's mass is the harmonic mean over directions.", "The distance to the next band is the least at one k-point, among the states within 0.1 eV of the edge.", "A density-of-states mass gives the effective density of states at 300 K, and can lie under the conductivity mass where a band isn't parabolic.", "Values are capped at 50 mₑ. A heavier mass is only rough, and the interpolation's noise can make it far too light.", "In reality an actinide's 5f bands are much changed by spin–orbit coupling and by correlation, which are left out, so the figures for any edge that is made of them are only a rough guide.", "Coordinates of k are in the reciprocal axes of the conventional cell.", "The remaining notes are on the crystal's structure and ground state.", "The gap in r²SCAN+rVV10 is typically 20 to 30% too narrow, by our tests.", "With spin–orbit coupling a gap in r²SCAN+rVV10 is usually too narrow, so it needn't be nearer the real one than the gap without."], "caution": "Some of these results are doubtful; see the notes after them.", "values": {"electron_mass_mₑ": "over 50", "electron_masses_by_direction_mₑ": {"at 2° from c": "over 50", "at 2° from the normal to the bc plane": "over 50", "along b": "over 50"}, "electron_density_of_states_mass_mₑ": 32, "effective_density_of_conduction_states_at_300_K_per_cm3": 4.6e+21, "conduction_bottom_at": "zone-boundary point k = (0, 1, 0)", "distance_to_the_next_conduction_band_eV": 0.0, "hole_mass_mₑ": "over 50", "hole_masses_by_direction_mₑ": {"along [10−1]": "over 50", "at 21° from [101]": "over 50", "along b": "over 50"}, "hole_density_of_states_mass_mₑ": 25, "effective_density_of_valence_states_at_300_K_per_cm3": 3.1e+21, "valence_top_at": "near k = (0.72, 0, −0.37)", "distance_to_the_next_valence_band_eV": 0.0}, "structure": {"cell": {"a": 8.397, "b": 12.395, "c": 11.83, "beta": 98.38}, "sites": [["N", "4a", 0, 0.0228, 0], ["N", "4a", 0.0089, 0.3342, 0.0241], ["H", "4a", 0.0792, 0.3942, 0.1865], ["H", "4a", 0.1085, 0.004, 0.8566], ["H", "4a", 0.1032, 0.239, 0.6215], ["H", "4a", 0.1619, 0.1313, 0.2509], ["H", "4a", 0.159, 0.2874, 0.4235], ["H", "4a", 0.3242, 0.1563, 0.7569], ["H", "4a", 0.3753, 0.0732, 0.9477], ["H", "4a", 0.404, 0.1387, 0.1492], ["U", "4a", 0.2375, 0.4144, 0.9261], ["C", "4a", 0.0164, 0.0568, 0.1089], ["C", "4a", 0.1273, 0.0303, 0.9447], ["C", "4a", 0.1583, 0.1007, 0.1649], ["C", "4a", 0.2176, 0.2206, 0.5941], ["C", "4a", 0.2467, 0.2458, 0.4845], ["C", "4a", 0.275, 0.0701, 0.9956], ["C", "4a", 0.291, 0.1061, 0.1077], ["C", "4a", 0.3396, 0.1729, 0.6692], ["C", "4a", 0.3694, 0.4555, 0.6651], ["C", "4a", 0.3947, 0.219, 0.4537], ["C", "4a", 0.4408, 0.2506, 0.3401], ["C", "4a", 0.483, 0.1454, 0.6311], ["O", "4a", 0.0745, 0.2933, 0.8202], ["O", "4a", 0.1053, 0.4792, 0.3716], ["O", "4a", 0.2478, 0.5034, 0.1063], ["O", "4a", 0.3651, 0.307, 0.9816], ["O", "4a", 0.3759, 0.4223, 0.7663], ["O", "4a", 0.3588, 0.3128, 0.2758]], "relaxed_in": "r²SCAN+rVV10", "starting_structure": "a measured one from the Crystallography Open Database"}, "ground_state": {"method": "r²SCAN+rVV10", "program": "dft", "energy_above_hull_meV_per_atom": 213, "magnetic_order": "none"}, "notes_on_the_results": {"notes": ["The conduction band comes within 0.02 eV of its bottom at a point near k = (0.72, 0, −0.37) too.", "Electrons, whose edge lies at the zone-boundary point k = (0, 1, 0): 140 mₑ at 2° from c, 1200 at 2° from the normal to the bc plane and 1600 along b, with a harmonic mean of 340. Their band comes within 0.02 eV of that edge at a point near k = (0.72, 0, −0.37), where the gap counts as direct. Their density-of-states mass, with all bands and valleys, is 32.4 mₑ. At the edge's own wavevector, the next band lies 0.02 eV higher. Among the states within 0.1 eV of the edge, that vertical distance falls to zero.", "Holes, whose edge lies at a point near k = (0.72, 0, −0.37): 59 mₑ along [10−1], 170 at 21° from [101] and 560 along b, with a harmonic mean of 120. Their density-of-states mass, with all bands and valleys, is 24.8 mₑ. At the edge's own wavevector, the next band lies 0.04 eV lower. Among the states within 0.1 eV of the edge, that vertical distance falls to zero.", "HSE06 puts the conduction bottom at zone-boundary point k = (0.5, 0.5, 0), so the electrons' masses may differ from these.", "HSE06 puts the valence top at Γ, so the holes' masses may differ from these.", "The interpolation failed our checks on a uniform k-mesh of 96 points, so these masses are from one of 252, with any finer points near the band edges.", "The remaining notes are on the crystal's structure and ground state.", "Its volume ends 6% smaller than in the measured structure from which it began. The calculation leaves out thermal and zero-point expansion."], "on_the_method": {"known_error": "We have no test on bands as narrow as its electrons' and holes', whose masses depend strongly on the functional, and whose real carriers often hop as small polarons."}}, "run_times": {"this_property": ["r²SCAN+rVV10 single point with band energies, 10 runs (58 atoms, 18 k-points): from 32 s (bands at 2 k-points) to 4.5 min (bands at 320 k-points) on 16 vCPUs (AMD EPYC), summing to 22 min.", "BoltzTraP2, band interpolation and Boltzmann transport, 2 runs (58 atoms, 12 bands): 4 s (102 irreducible k-points) and 5 s (32 irreducible k-points) on 4 vCPUs.", "Together these used 5.8 vCPU-hours."]}}